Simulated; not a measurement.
{"formula": "La2Au3GaGe4", "space_group": "P-4m2", "property": "electric field gradients and quadrupole couplings", "method": {"name": "r²SCAN", "program": "dft", "known_error": "These runs use's own PAW data, which differ from the ground state's."}, "notes": ["The gradients are for atoms at rest. Vzz is the tensor's principal value of largest size. A coupling is the size of eQVzz/h, for the isotope's tabulated quadrupole moment Q (Stone, IAEA, INDC(NDS)-0833, 2021). A site's number counts its element's sites in the structure's order.", "Spin–orbit coupling is left out, which can move the gradients at and beside Au. In our tests it moved some heavy elements' by next to nothing, and Bi's in Bi₂Se₃ by over half."], "caution": "Some of these results are doubtful; see the notes after them.", "structure": {"cell": {"a": 4.538, "c": 10.223}, "sites": [["La", "2g", 0, 0.5, 0.2526], ["Au", "1a", 0, 0, 0], ["Au", "2g", 0, 0.5, 0.6256], ["Ga", "1b", 0.5, 0.5, 0], ["Ge", "1c", 0.5, 0.5, 0.5], ["Ge", "1d", 0, 0, 0.5], ["Ge", "2g", 0, 0.5, 0.8703]], "relaxed_in": "r²SCAN", "starting_structure": "a calculated one from the Alexandria database"}, "values": {"sites": {"La": {"Vzz_1e21_V_per_m2": 3.1, "asymmetry": 0.75, "isotope": "139La", "quadrupole_coupling_size_MHz": 15.4, "highest_NQR_line_MHz": 3.11}, "Au1": {"Vzz_1e21_V_per_m2": -11.2, "asymmetry": 0.0, "Vzz_axis": "along c", "isotope": "197Au", "quadrupole_coupling_size_MHz": 148, "highest_NQR_line_MHz": 74.0}, "Au2": {"Vzz_1e21_V_per_m2": 3.76, "asymmetry": 0.77, "Vzz_axis": "at right angles to c", "isotope": "197Au", "quadrupole_coupling_size_MHz": 49.8, "highest_NQR_line_MHz": 27.2}, "Ga": {"Vzz_1e21_V_per_m2": -8.21, "asymmetry": 0.0, "isotope": "69Ga", "quadrupole_coupling_size_MHz": 34.0, "highest_NQR_line_MHz": 17.0}, "Ge1": {"Vzz_1e21_V_per_m2": -8.46, "asymmetry": 0.0, "isotope": "73Ge", "quadrupole_coupling_size_MHz": 40.1, "highest_NQR_line_MHz": 6.68}, "Ge2": {"Vzz_1e21_V_per_m2": -9.15, "asymmetry": 0.0, "isotope": "73Ge", "quadrupole_coupling_size_MHz": 43.4, "highest_NQR_line_MHz": 7.23}, "Ge3": {"Vzz_1e21_V_per_m2": 4.83, "asymmetry": 0.05, "isotope": "73Ge", "quadrupole_coupling_size_MHz": 22.9, "highest_NQR_line_MHz": 3.82}}}, "ground_state": {"method": "r²SCAN", "program": "dft", "energy_above_hull_meV_per_atom": 50, "magnetic_order": "none"}, "notes_on_the_results": {"notes": ["By Löwdin's projections in the DFT code, Au1's d orbitals hold 9.56 electrons, and dxy + dx²−y² − (dxz + dyz)/2 − dz² is −0.01, with z along the axis of Vzz; Au2's d orbitals hold 9.51 electrons, and dxy + dx²−y² − (dxz + dyz)/2 − dz² is 0.00, with z along the axis of Vzz. These counts move charge from anions to cations, so they compare only between sites with like neighbours, and to about 0.03 electron. A positive imbalance makes Vzz more positive, but uneven p orbitals, which aren't counted, often outweigh it.", "The gradient at Au1 and Au2 is less sure than the known error says. Those of linear gold(I) were 11 to 38% too small, and those of square-planar gold(III) up to 1.9 mm/s off, most of all where the measured one is near zero.", "At La, Ga, Ge1, Ge2 and Ge3, a coarser mesh of k-points may change the gradient by up to a quarter, or by 0.04 × 10²¹ V/m² where it is small."]}, "run_times": {"this_property": ["r²SCAN single point with electric field gradients (10 atoms, 1,960 k-points): 3.0 min on 4 vCPUs (Intel Xeon).", "r²SCAN single point with electric field gradients on a coarser k-mesh as a check (10 atoms, 968 k-points): 38 s on 4 vCPUs (Intel Xeon).", "r²SCAN single point (10 atoms, 432 k-points): 47 s on 4 vCPUs (AMD EPYC).", "Together these used 18 vCPU-minutes."]}}